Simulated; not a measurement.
{"formula": "MgFeSn2", "space_group": "Cmcm", "property": "altermagnetism and spin splitting", "method": {"name": "r²SCAN", "program": "dft", "known_error": "Its classing of a given order agreed with a second analysis for all 137 antiferromagnets in our tests, so it is as sure as the calculated order and structure."}, "notes": ["The values leave out spin–orbit coupling.", "The remaining notes are on the crystal's structure and ground state.", "r²SCAN puts the magnetic metals Cr, Fe and Co too low in energy beside many of their compounds, so one that has been made can seem unstable, most of all where that element is among its competing phases. r²SCAN puts grey tin, the reference for Sn, about 0.1 eV per atom too far below white tin, the metal (against the real difference in Mehl et al., arXiv:2010.07168). So a metal's formation energy can be about 0.1 eV too high for each Sn atom, as our fit to measured intermetallics also finds, with a wide scatter. That changes its energy above the hull only where elemental Sn is a competing phase.", "r²SCAN can give a metal moments that are too large, or that the real one lacks, and can choose the wrong order."], "structure": {"cell": {"a": 3.813, "b": 10.304, "c": 8.178}, "sites": [["Mg", "4c", 0, 0.0615, 0.25], ["Fe", "4c", 0, 0.7782, 0.25], ["Sn", "8f", 0, 0.3589, 0.0433]], "relaxed_in": "r²SCAN", "starting_structure": "a calculated one from the Alexandria database"}, "values": {"is_altermagnet": false, "largest_spin_moment_within_a_sphere_μB": 2.29}, "ground_state": {"method": "r²SCAN", "program": "dft", "energy_above_hull_meV_per_atom": 205, "magnetic_order": "antiferromagnetic"}, "notes_on_the_results": {"notes": ["In the calculated order, spins are parallel out to 3.81 Å, and opposed in all of the Fe–Fe pairs at 4.55 Å and in none at 5.49 Å. The real crystal's pattern can be another.", "It isn't an altermagnet, since an inversion takes one spin's atoms to the other's, which makes the two spins' bands the same at every k-point. None of the orders that were searched is one."]}}